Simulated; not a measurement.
{"formula": "C12H16Cl5N2Sb", "space_group": "P-1", "property": "relaxed structure and formation energy", "method": {"name": "r²SCAN+rVV10", "program": "dft", "known_error": "On molecular and organic crystals with hydrogen in our tests, none with a Hubbard U, it put 14 formation energies 0.1 eV per atom below their measured enthalpies, and made volumes 5% too small, on average. Its competing phases and elements may have used any of our builds. Put on one zero, their energies agreed within 0.13 meV per atom in nine of ten, but about one magnetic run in fifty ended in another state."}, "notes": ["The values with spin–orbit coupling rest on a further run, with no atom moved. All the others leave it out.", "The hull is built from a list of measured and predicted phases of these elements, in the same method. Most of those were relaxed by a learned potential and then loosely by DFT, which in a few left the potential's cell as it was.", "The formation energy leaves out zero-point energy, which matters with so much hydrogen, and in our tests those of compounds rich in N–H bonds lay 0.06 to 0.19 eV per atom below their measured enthalpies.", "The cohesive energy is relative to free atoms, and not to free molecules.", "An organic compound can lie far above the hull and still keep, since its bonds change only over high barriers.", "The groups are judged by their atoms' distances, and leave out bonds to metals.", "A label such as N1 counts that element's sites, in the structure's order.", "Our list of phases has no other structure of this formula, so none was compared.", "In a crystal of molecules, the gap in r²SCAN+rVV10 was typically 35 to 45% narrower than by G₀W₀ in our tests."], "values": {"formation_energy_eV_per_atom": -0.303, "energy_above_hull_meV_per_atom": 126, "cohesive_energy_eV_per_atom": 4.44, "band_gap_eV": 2.34, "gap_is_direct": true, "least_direct_gap_eV": 2.34, "density_g_per_cm3": 1.88, "volume_Å3_per_atom": 11.93, "magnetic_order": "none", "formation_energy_with_spin_orbit_eV_per_atom": -0.302, "band_gap_with_spin_orbit_eV": 2.34, "least_direct_gap_with_spin_orbit_eV": 2.34, "covalent_groups_of_non_metals_per_formula_unit": {"C6H8N": 2}, "dimensions_of_bonding": 0, "is_polar": false, "nearest_neighbours_Å": {"N–H": 1.03, "H–C": 1.08, "C–C": 1.38, "H–Cl": 2.19, "Sb–Cl": 2.47}, "neighbours": {"N1 and N2": "1 H at 1.03 Å and 2 C at 1.34 Å (C–N–C 123°)", "H1, H2, H3, H4, H5, H6, H7, H9, H10, H11, H12, H13, H15 and H16": "1 C at 1.08 to 1.10 Å", "H8": "1 N at 1.03 Å, facing 1 Cl at 2.19 Å (N–H···Cl 151°)", "H14": "1 N at 1.03 Å, facing 1 Cl at 2.32 Å (N–H···Cl 141°)", "Sb": "6 Cl (5 at 2.47 to 2.72 and 1 at 3.19 Å)", "C1, C7, C9 and C12": "1 H at 1.08 Å, 1 N at 1.34 Å and 1 C at 1.38 Å (N–C–C 120°)", "C2, C4, C8 and C10": "1 H at 1.08 to 1.09 Å and 2 C at 1.38 to 1.40 Å (C–C–C 120°)", "C3 and C11": "3 H at 1.09 to 1.10 Å and 1 C at 1.49 Å", "C5 and C6": "3 C at 1.40 to 1.49 Å", "Cl1 and Cl4": "1 Sb at 2.47 to 2.56 Å", "Cl2": "2 H at 2.60 and 2.61 Å (bonded to other atoms) and 2 Sb at 2.72 and 3.19 Å (Sb–Cl–Sb 92°)", "Cl3 and Cl5": "1 H at 2.19 to 2.32 Å (bonded to another atom) and 1 Sb at 2.63 to 2.67 Å"}, "lowest_mixture_of_other_formulas": [{"formula": "NH4Cl", "space_group": "P-43m", "share_of_atoms": 0.333, "formation_energy_eV_per_atom": -0.706, "structure_is_from": "the Materials Project"}, {"formula": "CH4", "space_group": "I-43m", "share_of_atoms": 0.278, "formation_energy_eV_per_atom": -0.258, "structure_is_from": "the Materials Project"}, {"formula": "C", "share_of_atoms": 0.278}, {"formula": "SbCl3", "space_group": "Pnma", "share_of_atoms": 0.111, "formation_energy_eV_per_atom": -1.099, "structure_is_from": "the Materials Project"}], "energy_above_that_mixture_meV_per_atom": 126}, "structure": {"cell": {"a": 9.002, "b": 10.258, "c": 10.254, "alpha": 99.06, "beta": 110.68, "gamma": 96.91}, "sites": [["N", "2i", 0.1396, 0.4258, 0.3513], ["N", "2i", 0.2815, 0.1593, 0.109], ["H", "2i", 0.0171, -0.0065, 0.391], ["H", "2i", 0.0333, 0.4926, 0.7871], ["H", "2i", 0.0595, 0.1355, 0.7637], ["H", "2i", 0.0893, 0.8397, 0.8951], ["H", "2i", 0.1033, 0.2303, 0.5713], ["H", "2i", 0.1091, 0.267, 0.0143], ["H", "2i", 0.1532, 0.9935, 0.7585], ["H", "2i", 0.2292, 0.4674, 0.321], ["H", "2i", 0.1827, 0.7503, 0.414], ["H", "2i", 0.2537, 0.5976, 0.7199], ["H", "2i", 0.2727, 0.9407, 0.314], ["H", "2i", 0.2526, 0.8708, 0.5758], ["H", "2i", 0.3076, 0.3418, 0.4917], ["H", "2i", 0.36, 0.2024, 0.0686], ["H", "2i", 0.334, 0.7223, 0.5683], ["H", "2i", 0.45, 0.0493, 0.2058], ["Sb", "2i", 0.4281, 0.6443, 0.1267], ["C", "2i", 0.0124, 0.5554, 0.7094], ["C", "2i", 0.0297, 0.1342, 0.1323], ["C", "2i", 0.0372, 0.0263, 0.7256], ["C", "2i", 0.0658, 0.2884, 0.4899], ["C", "2i", 0.0759, 0.0417, 0.2184], ["C", "2i", 0.095, 0.6956, 0.5707], ["C", "2i", 0.1359, 0.1933, 0.0799], ["C", "2i", 0.1319, 0.6149, 0.6713], ["C", "2i", 0.1815, 0.3496, 0.4488], ["C", "2i", 0.2308, 0.0122, 0.2488], ["C", "2i", 0.2234, 0.7625, 0.5298], ["C", "2i", 0.3314, 0.0711, 0.1912], ["Cl", "2i", 0.152, 0.6636, 0.1386], ["Cl", "2i", 0.2783, 0.3754, 0.8847], ["Cl", "2i", 0.4027, 0.8234, 0.966], ["Cl", "2i", 0.4366, 0.1699, 0.6614], ["Cl", "2i", 0.4625, 0.4707, 0.299]], "relaxed_in": "r²SCAN+rVV10", "before_relaxation": {"source": "a measured one from the Crystallography Open Database", "space_group": "P-1", "cell": {"a": 8.982, "b": 10.45, "c": 10.749, "alpha": 97.64, "beta": 110.18, "gamma": 98.24}, "sites": [["N", "2i", 0.1289, 0.4238, 0.3507], ["N", "2i", 0.2694, 0.1629, 0.1001], ["H", "2i", 0.0022, 0.0025, 0.3639], ["H", "2i", 0.048, 0.5146, 0.7775], ["H", "2i", 0.0618, 0.115, 0.7605], ["H", "2i", 0.0767, 0.8412, 0.8874], ["H", "2i", 0.0814, 0.2484, 0.5577], ["H", "2i", 0.0994, 0.2597, 0.0261], ["H", "2i", 0.1456, 0.9931, 0.7654], ["H", "2i", 0.2027, 0.4605, 0.3254], ["H", "2i", 0.2069, 0.7446, 0.4385], ["H", "2i", 0.2471, 0.6117, 0.7162], ["H", "2i", 0.2547, 0.954, 0.2838], ["H", "2i", 0.2638, 0.8535, 0.5698], ["H", "2i", 0.2768, 0.3494, 0.4905], ["H", "2i", 0.333, 0.2002, 0.0653], ["H", "2i", 0.3359, 0.7254, 0.5728], ["H", "2i", 0.4183, 0.0531, 0.1873], ["Sb", "2i", 0.4316, 0.6399, 0.1318], ["C", "2i", 0.0231, 0.5636, 0.7096], ["C", "2i", 0.0245, 0.1371, 0.1302], ["C", "2i", 0.0441, 0.0211, 0.733], ["C", "2i", 0.0532, 0.2961, 0.4888], ["C", "2i", 0.0697, 0.0451, 0.2094], ["C", "2i", 0.1073, 0.6939, 0.5731], ["C", "2i", 0.1285, 0.1961, 0.0777], ["C", "2i", 0.1411, 0.6212, 0.6731], ["C", "2i", 0.1694, 0.3561, 0.4489], ["C", "2i", 0.2201, 0.0152, 0.2305], ["C", "2i", 0.2405, 0.7603, 0.5351], ["C", "2i", 0.3177, 0.0745, 0.1741], ["Cl", "2i", 0.1602, 0.658, 0.144], ["Cl", "2i", 0.273, 0.3811, 0.8866], ["Cl", "2i", 0.4065, 0.8147, 0.9762], ["Cl", "2i", 0.4348, 0.1807, 0.6743], ["Cl", "2i", 0.4618, 0.4706, 0.2982]]}}, "measured": ["Measured at an unlisted temperature: a = 8.982 Å, b = 10.450 Å, c = 10.749 Å, α = 97.64°, β = 110.18° and γ = 98.24° (Acta Crystallographica E, 2007; COD 2215206). The relaxed volume is 6.5% smaller. In the measured cell, the relaxed fractional coordinates put every atom but H within 0.20 Å of its measured place, and every H within 0.37 Å. A measured place of H is often rough, above all where it was found with X-rays, which hardly see H and put it too near the atom that it is bonded to."], "notes_on_the_results": {"notes": ["DFT reaches this structure both by itself and after a learned potential has taken the relaxation's first steps. No distortion of lower symmetry was looked for, except any that an order of spins or orbitals brings, so the crystal may be unstable against one.", "Its volume ends 7% smaller than in the measured structure from which it began. The calculation leaves out thermal and zero-point expansion.", "Through its 6 Cl, Sb shares an edge with 1 Sb. That count leaves out N and C.", "The strongest bonds, judged by their lengths, form separate C₆H₈N and SbCl₅ groups, and the shortest contact between those is H–Cl at 2.19 Å. Between atoms other than H it is N–Cl at 3.13 Å.", "The formation energy is relative to N₂ molecules, H₂ molecules, rhombohedral Sb, graphite and Cl₂ molecules.", "No moments survive from a start with parallel spins.", "The band gap is direct, at the zone-boundary point k = (−0.5, 0.5, 0.5). Here k is in the reciprocal axes of the conventional cell."]}, "run_times": {"relaxation_and_ground_state": ["The learned potential PET-MAD, first guess at the structure, which DFT may not use (72 atoms): 67 s on 4 vCPUs (AMD EPYC).", "r²SCAN+rVV10 single point, 3 runs (72 atoms): from 9 s (8 k-points) to 30 s (12 k-points, spin-polarised) on 16 vCPUs, summing to 53 s.", "r²SCAN+rVV10 relaxation, 4 runs (72 atoms): from 20 s (8 k-points, 11 steps) to 49 s (48 k-points, 2 steps) on 16 vCPUs, summing to 2.3 min.", "r²SCAN+rVV10 single point with band energies, 3 runs (72 atoms, 18 k-points): from 23 s (bands at 70 k-points) to 32 s (bands at 30 k-points) on 16 vCPUs, summing to 87 s.", "r²SCAN+rVV10+SOC single point with band energies (72 atoms, 8 k-points, bands at 12 k-points): 30 s on 16 vCPUs (AMD EPYC).", "Together these used 87 vCPU-minutes."]}}